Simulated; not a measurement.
{"formula": "HfCu2", "space_group": "P6/mmm", "property": "electric field gradients and quadrupole couplings", "method": {"name": "r²SCAN", "program": "dft", "known_error": "In our tests on 74 crystals, 83 quadrupole couplings of various elements lay typically 10% from the measured ones, and within 25% four times in five, though small ones can be far off."}, "notes": ["The gradients are for atoms at rest. Vzz is the tensor's principal value of largest size. A coupling is the size of eQVzz/h, for the isotope's tabulated quadrupole moment Q (Stone, IAEA, INDC(NDS)-0833, 2021).", "Spin–orbit coupling is left out, which can move the gradients at and beside Hf. In our tests it moved some heavy elements' by next to nothing, and Bi's in Bi₂Se₃ by over half."], "caution": "Some of these results are doubtful; see the notes after them.", "values": {"sites": {"Hf": {"Vzz_1e21_V_per_m2": 10.4, "asymmetry": 0.0, "isotope": "177Hf", "quadrupole_coupling_size_MHz": 851, "highest_NQR_line_MHz": 182}, "Cu": {"Vzz_1e21_V_per_m2": 6.62, "asymmetry": 0.0, "Vzz_axis": "along c", "isotope": "63Cu", "quadrupole_coupling_size_MHz": 35.2, "highest_NQR_line_MHz": 17.6}}}, "structure": {"cell": {"a": 4.233, "c": 2.859}, "sites": [["Hf", "1a", 0, 0, 0], ["Cu", "2d", "1/3", "2/3", 0.5]], "relaxed_in": "r²SCAN", "starting_structure": "a calculated one from the Alexandria database"}, "ground_state": {"method": "r²SCAN", "program": "dft", "energy_above_hull_meV_per_atom": 42, "magnetic_order": "none"}, "notes_on_the_results": {"notes": ["By Löwdin's projections, Cu's d orbitals hold 9.68 electrons, and dxy + dx²−y² − (dxz + dyz)/2 − dz² is −0.03, with z along the axis of Vzz. These counts move charge from anions to cations, so they compare only between sites with like neighbours, and to about 0.03 electron. A positive imbalance makes Vzz more positive, but uneven p orbitals, which aren't counted, often outweigh it.", "At Hf, a coarser mesh of k-points may change the gradient by up to a quarter, or by 0.04 × 10²¹ V/m² where it is small."]}, "run_times": {"this_property": ["r²SCAN single point with electric field gradients (3 atoms, 26,364 k-points): 20 s on 16 vCPUs (AMD EPYC).", "r²SCAN single point with electric field gradients (3 atoms, 10,108 k-points): 23 s on 4 vCPUs (AMD EPYC).", "r²SCAN single point (3 atoms, 5,888 k-points): 18 s on 4 vCPUs (Intel Xeon).", "Together these used 8.1 vCPU-minutes."]}}